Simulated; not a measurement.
{"material": "amorphous Al₇₇Hf₁₇Sr₆ oxide", "nominal_atomic_percent": {"Al": 30.14, "Hf": 6.65, "O": 60.86, "Sr": 2.35}, "how_its_cells_were_made": "The learned potential PET-MAD-S 1.6 cooled 6 melts of about 100 atoms (starting temperature 3300 to 3500 K) at 73 to 77 K/ps, with its pressure corrected to DFT's, to 45% of their starting temperature, and then to 300 K in a few ps. VASP, in r²SCAN+rVV10 without spin, then relaxed each glass's atoms and volume at 0 K. Springs kept the hot anions from pairing. So fast a quench leaves more disorder than a real glass has, and the composition may really crystallise or unmix.", "cell": "Number 2 of 6. One cell's values scatter about the glass's.", "atoms_in_the_cell": {"Al": 30, "Hf": 6, "O": 60, "Sr": 3}, "structure": {"method": "A learned potential's quench, last relaxed in r²SCAN+rVV10 by our DFT code.", "cubic_cell_side_angstrom": 10.594, "positions_angstrom": {"Al": [[5.26, 4.82, 3.91], [8.77, 0.43, 9.48], [10.5, 2.15, 2.37], [1.8, 7.66, 7.89], [6.94, 5.54, 6.3], [8.78, 6.42, 4.6], [4.1, 3.1, 9.51], [3.81, 7.16, 2.35], [10.0, 8.73, 5.81], [1.55, 0.49, 4.81], [3.49, 0.17, 0.6], [8.27, 5.71, 9.44], [3.87, 10.18, 3.67], [0.66, 0.51, 0.02], [7.8, 1.34, 1.45], [5.9, 9.53, 1.52], [7.53, 8.52, 7.97], [2.77, 1.01, 8.12], [8.21, 1.36, 6.72], [2.62, 5.97, 10.24], [4.45, 9.15, 6.67], [9.47, 4.24, 7.08], [7.23, 3.51, 8.75], [1.36, 8.89, 2.17], [5.33, 5.15, 0.84], [1.08, 3.61, 4.81], [5.42, 2.15, 2.14], [6.81, 8.7, 5.3], [0.44, 10.51, 7.62], [8.84, 0.18, 4.09]], "Hf": [[5.8, 0.54, 9.02], [8.92, 8.19, 0.37], [10.44, 3.66, 10.16], [7.95, 4.7, 1.57], [0.24, 6.0, 2.07], [2.11, 4.13, 7.45]], "O": [[9.39, 0.49, 7.77], [9.85, 9.88, 10.4], [5.76, 4.57, 5.55], [9.86, 3.68, 1.73], [6.39, 0.54, 2.16], [7.1, 5.18, 8.05], [1.61, 6.03, 7.26], [8.37, 7.44, 9.08], [6.17, 5.26, 2.43], [9.88, 1.69, 10.15], [6.78, 5.64, 0.05], [3.29, 0.88, 4.71], [9.23, 0.91, 2.44], [4.84, 3.15, 3.46], [0.97, 4.85, 3.56], [2.67, 3.96, 5.47], [5.06, 9.44, 4.99], [8.28, 3.87, 10.14], [2.05, 7.44, 9.58], [4.06, 6.07, 3.66], [3.38, 4.73, 9.22], [7.78, 9.43, 4.05], [3.49, 2.61, 7.76], [10.25, 7.32, 4.84], [3.61, 1.39, 9.89], [6.0, 8.36, 7.09], [10.4, 10.24, 4.92], [7.13, 2.88, 1.93], [4.67, 3.46, 0.72], [6.62, 0.85, 7.21], [4.19, 10.53, 7.77], [3.99, 6.27, 0.82], [1.17, 3.11, 8.88], [1.6, 0.76, 6.62], [10.38, 8.11, 1.84], [1.42, 0.24, 9.03], [9.8, 5.01, 8.62], [8.93, 5.8, 3.0], [1.9, 9.97, 0.88], [8.65, 5.16, 5.85], [0.84, 2.07, 3.91], [9.33, 6.08, 0.47], [0.44, 8.77, 7.28], [3.95, 0.95, 2.12], [7.4, 1.21, 10.34], [1.14, 1.86, 1.16], [1.33, 5.05, 0.58], [0.3, 3.63, 6.34], [3.04, 8.2, 6.75], [7.41, 9.81, 9.11], [4.99, 9.95, 0.05], [8.38, 8.77, 6.47], [5.75, 2.68, 8.97], [2.03, 7.25, 2.36], [7.3, 8.57, 1.25], [4.49, 8.82, 2.44], [7.1, 6.91, 5.08], [8.34, 2.93, 7.52], [8.34, 1.53, 5.04], [2.05, 9.65, 3.63]], "Sr": [[2.16, 6.67, 5.01], [2.71, 3.33, 2.31], [4.92, 2.22, 5.79]]}}, "density": {"method": "The volume that VASP's r²SCAN+rVV10 gave after the learned potential's quench.", "known_error": "It was 4% from the measured density (root mean square) in 45 oxide glasses and dense films.", "g_per_cm3": 4.33}, "thermal_conductivity": {"method": "Calculated by the harmonic theory of Allen and Feldman, in r²SCAN+rVV10 without spin, by our plane-wave PAW DFT code. That relaxed the cell's atoms again at its volume, to 0.003 eV/Å, and found its force constants by perturbation theory, at 500 eV and Γ. They were interpolated to 4×4×4 wavevectors, with the long-ranged forces of the Born charges. A mode's diffusivity sums its couplings to the others by the heat flux, and we gave that sum's delta function a Gaussian's standard deviation of 1.4 meV, which is four spacings of the lower half of the modes. The modes have Bose–Einstein statistics, and the structure is frozen at every temperature. Anharmonicity, the long free paths of sound waves, any electrons' heat and a film's interfaces are left out.", "known_error": "It usually reads low, and it failed its check on films. For about 55 bulk oxide glasses at room temperature, it gave a median 0.8 of the measured value, and 0.65 to 1.1 for eight in ten. About a quarter of those were measured as diffusivities, which we multiplied by our own heat capacities. For 19 oxide and nitride films the median was 0.8 too, but that range was 0.5 to 1.6, and it predicted the changes between one laboratory's films no better than assuming none. In–Zn and In–Ga–Zn oxides read 0.45 to 0.75, and no oxide of Hf or Zr could be checked. Other temperatures are nearly unchecked, and the cold values can be much lower still, as Si₃N₄'s was at 100 K.", "at_300_k_w_per_m_k": 0.968, "along_x_y_and_z_at_300_k_w_per_m_k": [1.04, 0.923, 0.944], "by_temperature_w_per_m_k": {"100 K": 0.39, "150 K": 0.595, "200 K": 0.755, "250 K": 0.877, "300 K": 0.968, "400 K": 1.09, "500 K": 1.16, "600 K": 1.2}}, "dielectric_response": {"method": "Perturbation theory in r²SCAN+rVV10 by our DFT code, on a shifted 2×2×2 mesh, with the ions' part from the harmonic modes at Γ. One soft mode can dominate that part in a cell.", "known_error": "These weren't themselves checked against measurements. In 356 oxide cells both constants were a median 2% above those of a method in VASP, whose static constant erred by about 25% against measured oxides. That one was 1.6 to 1.8 times too high for five of nine films with much La or Zr, and only 0.4 to 0.6 of the four highest measured constants, those of Nb₂O₅, SrTa₂O₆, LaLuO₃ and a bismuth borate.", "electronic_dielectric_constant": 3.0, "static_dielectric_constant": 8.59, "mean_born_charges_e": {"Al": 2.74, "Hf": 4.39, "O": -1.93, "Sr": 2.48}}, "run_times": ["r²SCAN+rVV10 relaxation, perturbation theory with a field and Allen–Feldman sums in our DFT code (99 atoms): 376 s on 16 vCPUs (AMD EPYC)."]}